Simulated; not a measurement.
{"formula": "Na2LiNpCl8", "space_group": "P2/m", "property": "orbital make-up of the electronic states", "method": {"name": "r²SCAN+U (U = 1 eV on Np), with Löwdin's projections of the states", "program": "dft", "known_error": "We haven't tested it with a U on an f shell, and without a U another choice of orbitals often changes a share by 10 to 60% of itself, and typically moves a centre by 0.1 eV, or by 0.3 for an early metal's d and 0.7 for a metal's p."}, "notes": ["The DFT code projects the states on free atoms' orbitals, made orthogonal by Löwdin's method, and our own script averages over energy, so counts and shares are approximate.", "A shell's centre is the mean energy of the middle 80% of its filled states, over all its element's atoms, and its marks are the means around their 10% and 90% points. Its count includes its share of the bonds, so a formally empty shell has one too.", "Energies are from the valence-band top, and states are counted down to −12 eV, or −17 for Np 6d and Cl 3p. A shell may have gaps between its marks, so its centre is a mean and needn't be a level. Weight in a distant band can pull a mark far out, and the centre too.", "The U lowers the filled states of the shell that it acts on and raises the empty ones, so these figures depend on its size.", "In reality the 5f states of Np are much changed by spin–orbit coupling and by correlation, which are left out, so their figures are only a rough guide.", "The shares of the highest filled and the lowest empty state are means over any states that are degenerate with them. Those within 0.3 eV can differ, since a flatter band nearby can outweigh that state.", "The rest of the states lies in shells that aren't named, such as most elements' outer s, or in no orbital, as between the atoms. Most metals' empty p shells aren't projected on, so their neighbours' counts and shares take in part of that weight.", "The d shell of Np is wide enough to take in part of the neighbours' states, so its weight in the filled states can be too high.", "The remaining notes are on the crystal's structure and ground state.", "The ground state's moments on neptunium are the spins alone, without the orbital moments that spin–orbit coupling brings. The real moments on neptunium, and their order, may be quite different, or they may vanish.", "r²SCAN+U can choose the wrong magnetic order, or give one to a crystal that really has none."], "caution": "The crystal's structure or ground state is in some doubt; see the notes after the results.", "values": {"filled_shells": {"Np 6d": {"electrons_per_atom": 2.4, "centre_eV": null, "lower_mark_eV": null, "upper_mark_eV": -2.7}, "Np 5f": {"electrons_per_atom": 3.7, "centre_eV": -2.02, "lower_mark_eV": -2.7, "upper_mark_eV": -1.0}, "Cl 3p": {"electrons_per_atom": 5.4, "centre_eV": -1.91, "lower_mark_eV": -3.4, "upper_mark_eV": -0.4}}, "shares_within_0.3_eV_of_the_valence_band_top_percent": {"Cl 3p": 98, "Np 5f": 1, "the rest": 1}, "shares_within_0.3_eV_of_the_conduction_band_bottom_percent": {"Np 5f": 63, "Cl 3p": 34, "the rest": 2}, "shares_of_the_highest_filled_state_percent": {"Cl 3p": 99, "Np 5f": 1}, "shares_of_the_lowest_empty_state_percent": {"Np 5f": 63, "Cl 3p": 33, "the rest": 4}, "other_spins_edge_below_the_valence_band_top_eV": 0.04, "other_spins_edge_above_the_conduction_band_bottom_eV": 1.09, "top_and_bottom_have_opposite_spins": false}, "structure": {"cell": {"a": 6.155, "b": 8.303, "c": 6.45, "beta": 95.74}, "sites": [["Na", "2i", 0, 0.2187, 0], ["Li", "1g", 0.5, 0, 0.5], ["Np", "1h", 0.5, 0.5, 0.5], ["Cl", "2m", 0.2441, 0, 0.2146], ["Cl", "2n", 0.2302, 0.5, 0.1721], ["Cl", "4o", 0.2781, 0.2846, 0.6548]], "relaxed_in": "r²SCAN+U (U = 1 eV on Np)", "starting_structure": "a calculated one from the Alexandria database"}, "ground_state": {"method": "r²SCAN+U", "program": "dft", "energy_above_hull_meV_per_atom": 102, "magnetic_order": "ferromagnetic", "kind_of_order_is_decided_in_this_method": false}, "notes_on_the_results": {"notes": ["Part of Np 6d lies far down, among the s bands, which pull its lower mark down to −14.7 eV, and can pull its centre too, which comes out at −5.50 eV, so neither is given as a value.", "The remaining notes are on the crystal's structure and ground state.", "The magnetic order is undecided, since the lowest states are too close to rank with confidence.", "The gap depends on the order: in r²SCAN+U and on the same k-points, another state, with opposed spins and no net moment, has a gap that is 0.06 eV wider.", "The electrons with a U may settle in several states, and this is the lowest that a search found in this cell."]}, "run_times": {"this_property": ["r²SCAN+U single point with density of states (12 atoms, 100 k-points, 567-point k-mesh for the density of states, spin-polarised): 82 s on 16 vCPUs (Intel Xeon)."]}}